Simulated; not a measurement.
{"formula": "Pd8GaSn2", "space_group": "Immm", "property": "plasma frequency and Fermi velocity", "method": {"name": "r²SCAN", "program": "The DFT code and BoltzTraP2 26.3.1", "known_error": "In our tests on 28 metals, its plasma frequencies missed the measured ones by 13% in the median and were mostly too high, most of all in the magnets Fe and FeSn, at 1.7 and 2.6 times the measured."}, "notes": ["BoltzTraP2 interpolated the bands from 4098 irreducible k-points. The sums over the Fermi surface are at 300 K, without spin–orbit coupling. The plasma frequency is Drude's, unscreened. All electrons are taken to have one mean free path λ, which isn't calculated. Correlations that make electrons heavier are left out."], "structure": {"cell": {"a": 4.528, "b": 5.835, "c": 13.501}, "sites": [["Pd", "4g", 0, 0.2505, 0], ["Pd", "4i", 0, 0, 0.1767], ["Pd", "8l", 0, 0.2433, 0.3555], ["Ga", "2b", 0, 0.5, 0.5], ["Sn", "4j", 0.5, 0, 0.3226]], "relaxed_in": "r²SCAN", "starting_structure": "a calculated one from the Alexandria database"}, "values": {"plasma_frequency_eV": 5.45, "rms_fermi_velocity_1e5_m_per_s": 7.14, "resistivity_times_mean_free_path_1e-16_ohm_m2": 12.3, "lowest_plasma_frequency_eV": 4.71, "highest_plasma_frequency_eV": 5.89, "resistivity_times_mean_free_path_along_best_axis_1e-16_ohm_m2": 10.6, "resistivity_times_mean_free_path_along_worst_axis_1e-16_ohm_m2": 16.4}, "ground_state": {"method": "r²SCAN", "program": "dft", "energy_above_hull_meV_per_atom": 70, "magnetic_order": "none"}, "notes_on_the_results": {"notes": ["The plasma frequency is 5.89 eV along a, 5.67 along c and 4.71 along b, with a root mean square of 5.45. On their own k-mesh, these sums have 0.36 states per eV and atom at the Fermi level.", "The resistivity times λ is 10.6 × 10⁻¹⁶ Ω m² along a, 11.2 along c and 16.4 along b, with a harmonic mean of 12.3."]}, "run_times": {"this_property": ["r²SCAN single point with band energies, 14 runs (11 atoms, 240 k-points): from 6 s (bands at 79 k-points) to 64 s (bands at 320 k-points) on 16 vCPUs, summing to 7.6 min.", "BoltzTraP2, band interpolation and Boltzmann transport, 4 runs (11 atoms, 6 bands): from 6 s (79 irreducible k-points) to 12 s (1,331 irreducible k-points) on 4 vCPUs (AMD EPYC), summing to 32 s.", "BoltzTraP2, band interpolation and Boltzmann transport (11 atoms, 6 bands, 4,098 irreducible k-points): 43 s on 32 vCPUs (Intel Xeon).", "Together these used 2.4 vCPU-hours."]}}